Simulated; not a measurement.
{"material": "amorphous As₃₂Ge₃₀Te₃₈", "family": "infrared chalcogenide glasses", "design": {"base": "As", "second": "Ge", "second_percent": 30, "third": "Te", "third_percent": 38, "fourth": null, "fourth_percent": 0}, "nominal_atomic_percent": {"As": 32.0, "Ge": 30.0, "Te": 38.0}, "method": "One cell of this glass, which learned potentials quenched from the melt and DFT then relaxed. One cell's values scatter about the glass's. The melts were cooled under a load, which was chosen to bring six trial glasses near their measured densities. So fast a quench leaves more disorder than a real glass has, and the composition may really crystallise or unmix. VASP then calculated the cells in r²SCAN+rVV10 at one k-point, without spin. A cell counts as relaxed if no force is over 0.15 eV/Å. A learned potential proposes how the ions follow a strain or a field, and directions in which it slides are pinned. That can leave one cell's modulus a fifth too high. The moduli are Voigt's averages, an upper bound. Neighbours are counted within 0.4 Å of the sum of their covalent radii but not across four-membered rings, and their means are over the atoms. The mean bond length averages each kind of bond's median. The formation energy is from the elements' crystals and molecules, whose runs had their own cutoff and k-meshes, with no correction. The electrons' responses are plain r²SCAN's. The spectrum is of independent electrons on a finer mesh, with the empty bands raised by HSE06's shift. Tauc's line is fitted where α is 100,000 to 400,000 per cm. The index is at 1550 nm, from that spectrum alone. The index leaves out the defects' absorption, below the Tauc gap or under 0.25 eV in r²SCAN. A nearly gapless cell's index can be a fifth from the others'.", "check_against_measurements": {"summary": "Against measurements on chalcogenide films and glasses, this method's mean error, and its root-mean-square error in a change, were: density 3% low and 4% (32 cases, and 1 with no value); Young's modulus 14% low and 20% (32 cases); index 7% high and 11% (18 cases); dielectric constant κ 4% high and 24% (8 cases, and 2 with no value); Tauc gap 22% low and 29% (27 cases). Over amorphous materials of all sorts, they were 1% high and 2% for 50 bond lengths, and 1% high and 13% for 53 coordination numbers. Between like materials the Tauc gap did no better than predicting no change. There were too few cases to judge dielectric constant κ. No formation energy or thermal conductivity was compared.", "properties": {"density": {"bar": "met", "least_change_taken_as_resolved": "10%"}, "Young's modulus": {"bar": "missed, with an error in a change of 20%, against a bar of 13% and 44% for predicting no change", "least_change_taken_as_resolved": "22%"}, "refractive index": {"bar": "missed, with an error in a change of 11%, against a bar of 3.5% and 22% for predicting no change", "least_change_taken_as_resolved": "13%"}, "mean bond length": {"bar": "missed, with an error in a change of 2.7% among films, against a bar of 2% and 22% for predicting no change", "least_change_taken_as_resolved": "4%"}, "mean coordination number": {"bar": "missed, with an error in a change of 13% (15% among films), against a bar of 10% and 69% for predicting no change", "least_change_taken_as_resolved": "17%"}}, "failed": {"Tauc gap, between like materials": "an error in a change of 29%, against a bar of 9% and 24% for predicting no change"}}, "atoms_in_the_cell": {"As": 32, "Ge": 30, "Te": 38}, "density_g_per_cm3": 5.22, "youngs_modulus_gpa": 25.74, "mean_coordination": 2.92, "mean_bond_length_angstrom": 2.594, "formation_energy_ev_per_atom": 0.087, "static_dielectric_constant": 21.227, "refractive_index": 4.524, "tauc_gap_ev": 0.413, "bulk_modulus_gpa": 20.672, "shear_modulus_gpa": 9.958, "electronic_dielectric_constant": 15.314, "hse06_gap_between_levels_at_gamma_ev": 0.764, "failures": [], "structure_from_the_learned_potential": {"cubic_cell_side_angstrom": 14.404, "positions_angstrom": {"As": [[4.934, 5.597, 10.24], [12.722, 3.156, 0.751], [6.062, 7.78, 10.012], [8.642, 5.317, 9.265], [6.989, 9.877, 7.572], [1.069, 0.653, 2.98], [2.803, 7.956, 11.585], [12.109, 4.223, 9.852], [6.445, 4.376, 8.718], [3.076, 5.782, 8.603], [1.6, 8.216, 1.734], [14.369, 7.945, 3.64], [2.339, 3.464, 1.7], [12.151, 1.562, 2.631], [14.327, 7.065, 9.913], [7.945, 10.729, 12.704], [4.903, 9.28, 11.587], [12.366, 1.764, 9.801], [2.066, 7.962, 9.207], [13.913, 4.557, 6.712], [0.071, 13.978, 0.898], [9.868, 4.514, 13.22], [9.357, 9.258, 14.221], [3.242, 14.001, 2.341], [7.541, 5.414, 13.092], [11.704, 1.473, 13.65], [7.461, 11.828, 6.14], [11.971, 14.104, 1.021], [0.372, 9.725, 5.305], [6.211, 13.476, 7.534], [9.361, 2.211, 14.103], [2.77, 12.819, 6.116]], "Ge": [[0.719, 13.642, 5.01], [13.398, 9.296, 10.648], [0.548, 2.642, 14.037], [6.282, 0.204, 11.404], [3.101, 10.495, 4.959], [4.179, 6.907, 6.749], [13.979, 1.812, 11.668], [6.557, 4.168, 1.248], [10.464, 9.89, 3.669], [7.582, 7.492, 0.013], [4.401, 13.705, 4.496], [2.278, 14.115, 9.104], [12.003, 12.737, 9.184], [6.433, 0.893, 4.548], [12.687, 9.829, 6.955], [9.38, 6.341, 3.397], [2.961, 0.845, 12.389], [0.152, 8.6, 14.157], [0.009, 11.748, 1.873], [2.06, 4.149, 4.14], [7.1, 8.48, 5.502], [9.8, 2.218, 2.181], [9.811, 10.557, 11.05], [9.868, 3.838, 10.791], [4.104, 1.813, 1.899], [8.031, 6.793, 11.081], [0.6, 2.434, 7.331], [13.86, 11.698, 4.253], [12.289, 8.693, 2.553], [6.53, 13.508, 0.833]], "Te": [[11.745, 12.123, 11.824], [1.066, 3.135, 9.843], [3.005, 6.659, 4.449], [11.314, 12.176, 4.581], [10.167, 10.771, 8.43], [2.396, 10.721, 1.659], [4.333, 9.551, 7.364], [14.215, 11.111, 8.724], [7.613, 1.211, 6.812], [2.897, 2.496, 6.034], [9.818, 8.041, 5.515], [8.298, 0.012, 2.844], [13.166, 6.576, 13.265], [11.442, 3.918, 7.301], [7.424, 12.889, 9.74], [11.216, 6.563, 1.552], [3.499, 11.852, 10.013], [8.542, 13.18, 13.458], [13.844, 4.19, 4.156], [4.063, 5.15, 0.641], [4.41, 12.901, 12.464], [12.713, 7.402, 7.92], [9.818, 1.27, 10.445], [10.365, 7.99, 11.43], [5.53, 3.2, 3.695], [4.278, 1.449, 10.022], [6.54, 5.879, 6.396], [8.507, 10.428, 2.078], [5.23, 8.597, 14.137], [1.261, 10.031, 12.215], [0.729, 13.854, 11.426], [12.638, 10.325, 0.464], [1.132, 5.119, 13.149], [9.45, 3.85, 4.236], [6.921, 6.759, 2.48], [5.685, 1.55, 14.247], [5.763, 11.487, 4.086], [13.545, 0.347, 6.719]]}}, "structure_relaxed_by_dft": {"cubic_cell_side_angstrom": 14.42, "positions_angstrom": {"As": [[4.991, 5.652, 10.296], [12.688, 3.097, 0.705], [6.134, 7.831, 10.042], [8.669, 5.329, 9.298], [6.98, 9.897, 7.71], [1.134, 0.642, 2.889], [2.893, 7.902, 11.579], [12.138, 4.299, 9.781], [6.447, 4.414, 8.752], [3.114, 5.797, 8.669], [1.41, 8.016, 1.915], [14.185, 7.995, 3.841], [2.385, 3.496, 1.621], [12.143, 1.437, 2.517], [14.291, 7.149, 9.866], [7.952, 10.663, 12.698], [4.969, 9.316, 11.648], [12.45, 1.858, 9.744], [2.072, 7.995, 9.232], [13.949, 4.555, 6.606], [0.216, 13.925, 0.796], [9.891, 4.395, 13.227], [9.391, 9.259, 14.303], [3.298, 14.016, 2.282], [7.601, 5.382, 13.114], [11.781, 1.373, 13.577], [7.457, 11.874, 6.286], [12.118, 13.991, 0.9], [0.327, 9.886, 5.318], [6.131, 13.544, 7.629], [9.366, 2.026, 13.97], [2.761, 12.855, 6.04]], "Ge": [[0.737, 13.682, 4.92], [13.452, 9.348, 10.747], [0.579, 2.655, 14.042], [6.301, 0.204, 11.454], [2.969, 10.427, 4.961], [4.236, 6.983, 6.838], [13.895, 1.842, 11.746], [6.616, 4.279, 1.26], [10.432, 10.191, 3.663], [7.687, 7.44, 0.087], [4.432, 13.659, 4.444], [2.187, 14.192, 9.16], [12.154, 12.882, 9.379], [6.461, 0.832, 4.514], [12.692, 10.102, 7.088], [9.334, 6.228, 3.926], [2.908, 0.935, 12.359], [0.06, 8.387, 14.256], [0.05, 11.694, 1.783], [2.138, 4.212, 4.091], [7.174, 8.583, 5.617], [9.744, 1.946, 2.059], [9.918, 10.579, 11.127], [9.89, 3.808, 10.754], [4.16, 1.843, 1.86], [8.117, 6.848, 11.131], [0.587, 2.398, 7.208], [13.848, 11.786, 4.136], [12.144, 8.762, 2.659], [6.347, 13.499, 0.729]], "Te": [[11.768, 12.187, 11.98], [0.97, 3.141, 9.704], [2.962, 6.799, 4.593], [11.365, 12.528, 4.407], [10.283, 10.968, 8.518], [2.366, 10.455, 1.802], [4.342, 9.609, 7.479], [14.333, 11.172, 8.916], [7.731, 1.094, 6.754], [2.913, 2.435, 5.935], [9.902, 8.595, 5.654], [8.172, 14.2, 2.741], [13.101, 6.446, 13.26], [11.454, 3.979, 7.212], [7.364, 12.846, 9.785], [10.992, 6.595, 1.834], [3.477, 11.92, 10.049], [8.434, 13.126, 13.436], [13.914, 4.193, 4.023], [4.087, 5.171, 0.561], [4.32, 12.96, 12.486], [12.868, 7.534, 7.728], [9.854, 1.264, 10.249], [10.509, 7.993, 11.366], [5.599, 3.174, 3.664], [4.264, 1.455, 9.974], [6.616, 5.953, 6.477], [8.426, 10.472, 2.018], [5.308, 8.536, 14.161], [1.281, 9.863, 12.391], [0.664, 13.899, 11.497], [12.658, 10.243, 0.465], [1.074, 5.092, 12.979], [9.355, 3.5, 4.081], [6.973, 6.796, 2.537], [5.719, 1.611, 14.202], [5.813, 11.401, 4.206], [13.527, 0.311, 6.65]]}}, "run_times": ["melt and quench on a learned NEP in LAMMPS, and an anneal on PET-MAD-S 1.6, 6 runs (100 atoms): 826 to 1,206 s each on 4 vCPUs (AMD EPYC, Intel Xeon).", "r²SCAN+rVV10 relaxation in VASP, 6 runs (100 atoms): 488 to 1,333 s each on 16 vCPUs (AMD EPYC, Intel Xeon).", "r²SCAN response to a field in VASP, 4 runs (100 atoms): 1,767 to 5,394 s each on 16 vCPUs (AMD EPYC, Intel Xeon).", "r²SCAN+rVV10 force constants in VASP, 4 runs (100 atoms): 415 to 881 s each on 16 vCPUs (AMD EPYC, Intel Xeon).", "r²SCAN+rVV10 elastic constants in VASP, 6 runs (100 atoms): 640 to 1,102 s each on 16 vCPUs (AMD EPYC, Intel Xeon).", "HSE06 levels in VASP, 4 runs (100 atoms): 167 to 262 s each on 16 vCPUs (AMD EPYC, Intel Xeon).", "r²SCAN optical spectrum in VASP, 4 runs (100 atoms): 362 to 626 s each on 16 vCPUs (AMD EPYC, Intel Xeon)."]}